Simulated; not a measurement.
{"material": "amorphous Ge₃₃Te₆₇", "family": "chalcogenide glasses", "design": {"Ge": 33, "As": 0, "Sb": 0, "Si": 0, "Ga": 0, "chalcogens": {"Te": 100}}, "nominal_atomic_percent": {"Ge": 33, "Te": 67.0}, "method": "A learned potential (a NEP fitted to r²SCAN-D3) cooled 16 melts of about 400 atoms from 1400 K at 0.5 K/ps in LAMMPS. The melts were cooled under 0.1 GPa, which was then released. The densities and neighbours are the potential's, at 300 K, over the 16 that stayed amorphous. The mean coordination counts an atom's neighbours, which lie within 1.18 times the sum of the covalent radii. The neighbours are counted in the same way. The rest are means over small cells, which the potential quenched faster. r²SCAN-D3 in the DFT code relaxed the atoms without spin, in a cell whose volume the potential had set, and HSE06 was run on the result. A gap lies between a cell's highest filled and lowest empty levels at Γ. The gap without tail states leaves about four orbitals per hundred atoms out of each band. The formation energy is from the elements' crystals, with no correction. The quench is many orders of magnitude faster than any real melt's, and the glass has no hydrogen or pores, so a deposited film may be denser or lighter. This composition may crystallise or unmix when it is really melted. In tests r²SCAN-D3 lowered the potential's resting cells by 20 to 75 meV/atom, so the potential's structures are approximate.", "check_against_measurements": {"summary": "This method's density was compared with 44 bulk chalcogenide glasses. It was 5% low on average and 12% low at worst, and a change between any two was off by 4.4% (root mean square). Between like glasses of one series it did no better than keeping the volume of an atom constant. The error follows the composition, for a reason that is unchecked. Ge–As–Se glasses with at most 25% Ge and at least 60% Se were 6 to 10% too light and GeS₂ 12%, while selenides with 33 to 40% Ge were within 2%, glasses with Ga within about 3%, and tellurides 0 to 5% too light. The number density is the same quantity over the known mean mass, so it has the same errors. No deposited film was compared, and nor was any gap, formation energy or coordination number.", "properties": {"density": {"bar": "met", "least_change_taken_as_resolved": "13%"}, "number density": {"bar": "met", "least_change_taken_as_resolved": "13%"}}}, "density_g_per_cm3": {"mean": 5.317, "standard_error": 0.016}, "atoms_per_nm3": {"mean": 29.253, "standard_error": 0.087}, "mean_coordination": {"mean": 2.789, "standard_error": 0.013}, "formation_energy_ev_per_atom": {"mean": 0.052, "standard_error": 0.004}, "r2scan_gap_ev": {"mean": 0.473, "standard_error": 0.05}, "r2scan_gap_without_tail_states_ev": {"mean": 0.917, "standard_error": 0.032}, "hse06_gap_ev": {"mean": 0.702, "standard_error": 0.071}, "hse06_gap_without_tail_states_ev": {"mean": 1.229, "standard_error": 0.037}, "each_glass_density_g_per_cm3": [5.286, 5.24, 5.276, 5.285, 5.307, 5.345, 5.255, 5.5, 5.308, 5.355, 5.322, 5.265, 5.345, 5.386, 5.324, 5.273], "neighbours": {"Ge": {"Ge": {"number": 0.268, "distance_angstrom": 2.565}, "Te": {"number": 3.553, "distance_angstrom": 2.694}}, "Te": {"Ge": {"number": 1.75, "distance_angstrom": 2.694}, "Te": {"number": 0.53, "distance_angstrom": 2.89}}}, "small_cells": {"asked": 6, "relaxed": 6, "with_hse06": 6, "whose_relaxation_ended_early": 0, "with_crystalline_order": 0}, "run_times": ["a learned potential's quench at 0.5 K/ps in LAMMPS, 4 melts to a run, 4 runs (400 atoms): 6,511 to 6,773 s each on 4 vCPUs (AMD EPYC, Intel Xeon).", "a learned potential's quench of 6 small cells in LAMMPS (79 atoms): 164 s on 4 vCPUs (AMD EPYC).", "r²SCAN-D3 relaxation, 6 runs (79 to 81 atoms): 181 to 381 s each on 16 vCPUs (AMD EPYC, Intel Xeon).", "r²SCAN-D3 single point, 6 runs (79 to 81 atoms): 9 to 18 s each on 16 vCPUs (AMD EPYC, Intel Xeon).", "HSE06 single point, 6 runs (79 to 81 atoms): 30 to 88 s each on 16 vCPUs (AMD EPYC, Intel Xeon)."]}